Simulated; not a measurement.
{"formula": "Fe8SiO12", "space_group": "P2_1/m", "property": "orbital make-up of the electronic states", "method": {"name": "r²SCAN+U (U = 2.5 eV on Fe), with Löwdin's projections of the states", "program": "our DFT code", "known_error": "In our tests on eleven compounds of Cr to Ni, VASP's U, which acts on other orbitals than our DFT code's, gave the d states 1 to 9 points more of the valence edge, in one made the lowest empty state another band's, and moved the d states' centre up by up to 0.4 eV and the anion's p down by up to 0.6 in the five where those were compared, while another choice of orbitals often changes a share by 10 to 60% of itself."}, "notes": ["Our DFT code projects the states on free atoms' orbitals, made orthogonal by Löwdin's method, and our own script averages over energy, so counts and shares are approximate.", "A shell's centre is the mean energy of the middle 80% of its filled states, over all its element's atoms, and its marks are the means around their 10% and 90% points. Its count includes its share of the bonds, so a formally empty shell has one too.", "What a shell has below the lowest energy that is counted, as in the 2s bands of N, O and F, is left out, so its count can be short.", "Energies are from the valence-band top, and states are counted down to −12 eV. A shell may have gaps between its marks, so its centre is a mean and needn't be a level. Weight in a distant band can pull a mark far out, and the centre too.", "The U lowers the filled states of the shell that it acts on and raises the empty ones, so these figures depend on its size.", "The shares of the highest filled and the lowest empty state are means over any states that are degenerate with them. Those within 0.3 eV can differ, since a flatter band nearby can outweigh that state.", "The rest of the states lies in shells that aren't named, such as most elements' outer s, or in no orbital, as between the atoms. Most metals' empty p shells aren't projected on, so their neighbours' counts and shares take in part of that weight.", "The remaining notes are on the crystal's structure and ground state.", "In our tests on oxides, the gap in r²SCAN with a U missed measured ones by 0.5 eV on average, and was about as often too wide as too narrow.", "r²SCAN+U can choose the wrong magnetic order, or give one to a crystal that really has none."], "caution": "The crystal's structure or ground state is in some doubt; see the notes after the results.", "values": {"filled_shells": {"Fe 3d": {"electrons_per_atom": 5.9, "centre_eV": -5.17, "lower_mark_eV": -7.9, "upper_mark_eV": -1.3}, "Si 3p": {"electrons_per_atom": 0.9, "centre_eV": -6.36, "lower_mark_eV": -7.9, "upper_mark_eV": -3.6}, "O 2p": {"electrons_per_atom": 5.2, "centre_eV": -4.55, "lower_mark_eV": -7.4, "upper_mark_eV": -2.1}}, "shares_within_0.3_eV_of_the_valence_band_top_percent": {"Fe 3d": 90, "O 2p": 9, "the rest": 1}, "shares_within_0.3_eV_of_the_conduction_band_bottom_percent": {"Fe 3d": 90, "O 2p": 10, "the rest": 1}, "shares_of_the_highest_filled_state_percent": {"Fe 3d": 88, "O 2p": 11, "the rest": 1}, "shares_of_the_lowest_empty_state_percent": {"Fe 3d": 86, "O 2p": 13, "the rest": 1}}, "structure": {"cell": {"a": 8.355, "b": 5.915, "c": 8.999, "beta": 90.26}, "sites": [["Fe", "2a", 0, 0, 0], ["Fe", "2e", 0.1371, 0.25, 0.6783], ["Fe", "2e", 0.3817, 0.25, 0.9898], ["Fe", "2e", 0.7523, 0.25, 0.8363], ["Fe", "2e", 0.7545, 0.25, 0.1625], ["Fe", "2e", 0.7832, 0.25, 0.4985], ["Fe", "4f", 0.4949, 0.0166, 0.3352], ["Si", "2e", 0.1314, 0.25, 0.3295], ["O", "2e", 0.0074, 0.25, 0.1863], ["O", "2e", 0.0273, 0.25, 0.4852], ["O", "2e", 0.5081, 0.25, 0.1667], ["O", "2e", 0.5124, 0.25, 0.8187], ["O", "2e", 0.5291, 0.25, 0.5077], ["O", "2e", 0.9962, 0.25, 0.8406], ["O", "4f", 0.2444, 0.0226, 0.3314], ["O", "4f", 0.2487, 0.5068, 0.9891], ["O", "4f", 0.2618, 0.5119, 0.6744]], "relaxed_in": "r²SCAN+U (U = 2.5 eV on Fe)", "starting_structure": "a calculated one from the Materials Project"}, "ground_state": {"method": "r²SCAN+U", "program": "our DFT code", "energy_above_hull_meV_per_atom": 8, "magnetic_order": "antiferromagnetic"}, "notes_on_the_results": {"notes": ["The remaining notes are on the crystal's structure and ground state.", "The electrons with a U may settle in several states, and this is the lowest that a search found in this cell."]}, "run_times": {"this_property": ["Our DFT code, r²SCAN+U single point with density of states (84 atoms, 60 k-points, 280-point k-mesh for the density of states, spin-polarised): 36 min on 16 vCPUs (Intel Xeon)."]}}